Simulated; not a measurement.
{"formula": "RbIrO3", "space_group": "Cmcm", "property": "relaxed structure and formation energy", "method": {"name": "r²SCAN", "program": "Our DFT code, and our DFT code for spin–orbit coupling, in r²SCAN's locally collinear form", "known_error": "On oxides and halides in our tests, it missed measured formation enthalpies by 0.07 eV per atom and volumes by 1% on average. Its competing phases and elements may have used any of our builds. Put on one zero, their energies agreed within 0.13 meV per atom in nine of ten, but about one magnetic run in fifty ended in another state."}, "notes": ["A learned potential took the relaxation's first steps, and DFT finished it. No distortion of lower symmetry was looked for, except any that an order of spins or orbitals brings, so the crystal may be unstable against one.", "The values with spin–orbit coupling rest on a further run, with no atom moved and the spins started along c. All the others leave it out. In our tests on six compounds, our DFT code and VASP differed by 0.01 eV per atom on average in the coupling's effect on the formation energy.", "The hull is built from a list of measured and predicted phases of these elements, in the same method. Most of those were relaxed by a learned potential and then loosely by DFT, which in a few left the potential's cell as it was.", "In our tests the cohesive energies of 22 transition metals missed by 0.4 eV per atom on average, and a compound carries its elements' errors in proportion.", "A label such as O1 counts that element's sites, in the structure's order.", "The formation energy is relative to bcc Rb, fcc Ir and O₂ molecules.", "Without a U, r²SCAN can turn an insulating oxide or halide with moments into a metal.", "The magnetic orders were compared without spin–orbit coupling, which is strong on Ir, and can change which is lowest.", "r²SCAN can give a metal moments that are too large, or that the real one lacks, and can choose the wrong order."], "caution": "Some of these results are doubtful; see the notes after them.", "structure": {"cell": {"a": 3.145, "b": 12.006, "c": 7.35}, "sites": [["Rb", "4c", 0, 0.2511, 0.25], ["Ir", "4a", 0, 0, 0], ["O", "4c", 0, 0.9538, 0.25], ["O", "8f", 0, 0.4015, 0.5439]], "relaxed_in": "r²SCAN", "before_relaxation": {"source": "a guess, made by putting other elements into another crystal's structure, and relaxing or resizing it with learned potentials", "space_group": "Cmcm", "cell": {"a": 3.136, "b": 12.124, "c": 7.286}, "sites": [["Rb", "4c", 0, 0.2503, 0.25], ["Ir", "4a", 0, 0, 0], ["O", "4c", 0, 0.9495, 0.25], ["O", "8f", 0, 0.4026, 0.5469]]}}, "values": {"formation_energy_eV_per_atom": -1.16, "energy_above_hull_meV_per_atom": 11, "cohesive_energy_eV_per_atom": 4.44, "band_gap_eV": 0.0, "states_at_fermi_level_per_eV_per_atom": 0.29, "unenhanced_sommerfeld_coefficient_mJ_per_K2_per_mol_of_atoms": 0.69, "density_g_per_cm3": 7.79, "volume_Å3_per_atom": 13.88, "magnetic_order": "antiferromagnetic", "kind_of_order_is_decided_in_this_method": true, "net_moment_μB_per_formula_unit": 0.0, "formation_energy_with_spin_orbit_eV_per_atom": -1.186, "band_gap_with_spin_orbit_eV": 0.0, "states_at_fermi_level_with_spin_orbit_per_eV_per_atom": 0.23, "dimensions_of_bonding": 3, "is_polar": false, "nearest_neighbours_Å": {"Ir–O": 1.92, "Rb–O": 2.82}, "neighbours": {"Rb": "8 O (2 at 2.82, 4 at 2.85 and 2 at 2.90 Å) [1 more O at 3.57 Å]", "Ir": "6 O (2 at 1.92 and 4 at 1.99 Å) [IrO₆ octahedron, angles 76 to 104°]", "O1": "2 Ir at 1.92 Å (146° apart) and 2 Rb at 2.90 Å", "O2": "2 Ir at 1.99 Å (104° apart) and 3 Rb (1 at 2.82 and 2 at 2.85 Å)"}, "shortest_distances_of_other_pairs_Å": {"Rb–Rb": 3.14, "Ir–Ir": 3.14, "Rb–Ir": 3.53}, "lowest_mixture_of_other_formulas": [{"formula": "Rb4Ir3O10", "space_group": "Cmce", "share_of_atoms": 0.85, "formation_energy_eV_per_atom": -1.211, "structure_is_by_analogy": true}, {"formula": "IrO2", "space_group": "P4_2/mnm", "share_of_atoms": 0.15, "formation_energy_eV_per_atom": -0.949, "structure_is_from": "the Materials Project"}], "energy_above_that_mixture_meV_per_atom": 11}, "notes_on_the_results": {"notes": ["The states at the Fermi level are averaged over about 0.1 eV. Its bands overlap so little that this average may be what gives it most of them, so they and the Sommerfeld coefficient are only rough.", "Through its 6 O, Ir shares edges with 2 Ir, and corners with 2 Ir (Ir–O–Ir 146°). That count leaves out Rb.", "The relaxed crystal is itself among the listed phases, one built by analogy with a form of NaIrO₃.", "It has no gap, as the valence and conduction bands overlap, by at least 0.17 eV.", "With spin–orbit coupling it has no gap, as the valence and conduction bands overlap by at least 0.04 eV. Without it there is none, as they overlap by at least 0.17 eV. The two overlaps come from different k-points, so a change in them needn't all be the coupling's.", "By the formula's charges, its Ir has four 5d electrons, and in an octahedron spin–orbit coupling usually leaves such an ion with no moment (J = 0). So the real crystal may well have no moments on Ir, and no order of them. In our tests K₂OsBr₆ and Ba₂YIrO₆ kept their moments even with the coupling, though both are really non-magnetic (Warzanowski et al., doi:10.1103/PhysRevB.108.125120, 2023; and Hammerath et al., arXiv:1707.06027, 2017).", "The run with the coupling was started afresh, and also from larger moments. The starts ended within 0.1 meV per atom of each other, and the first is given. With the coupling, single spins ended up to 34° from their starting order and axis, so its changes include that.", "With spin–orbit coupling, Ir's spin density can point many ways within each atom, and r²SCAN has no unique form for that. The run with it takes the locally collinear form, which follows the spin's direction at each point. The gap and Ir's spin can depend strongly on that choice, and on the code. The projected form, which is our DFT code's default and takes only the spin along one axis, tends to give narrower gaps, and the multicollinear form wider ones. None is known to be the most accurate. We haven't tested this form's energies or densities of states against another code."]}, "run_times": {"relaxation_and_ground_state": ["The learned potential PET-MAD, first guess at the structure, which DFT may not use (10 atoms): 10 s on 4 vCPUs (AMD EPYC).", "Our DFT code, r²SCAN single point, 10 runs (10 atoms): from 11 s (270 k-points, light settings) to 38 s (324 k-points, spin-polarised, light settings) on 4 vCPUs (Intel Xeon), summing to 4.3 min.", "Our DFT code, r²SCAN single point, 16 runs (spin-polarised): from 5 s (20 atoms, 120 k-points, light settings) to 1.7 min (40 atoms, 240 k-points) on 16 vCPUs, summing to 8.6 min.", "Our DFT code, r²SCAN relaxation, 8 runs (spin-polarised): from 6 s (10 atoms, 270 k-points, 6 steps) to 2.6 min (40 atoms, 72 k-points, 5 steps) on 16 vCPUs, summing to 4.8 min.", "Our DFT code, r²SCAN single point with band energies, 3 runs (40 atoms, 240 k-points, spin-polarised): from 54 s (bands at 54 k-points) to 3.5 min (bands at 149 k-points) on 16 vCPUs, summing to 6.0 min.", "Our DFT code, r²SCAN single point with band energies (40 atoms, 32 k-points, bands at 15 k-points, with the density of states on a finer mesh, spin-polarised): 2.4 min on 16 vCPUs (Intel Xeon).", "Our DFT code, r²SCAN+SOC single point with band energies, 2 runs (40 atoms, 32 k-points, bands at 15 k-points, with a search for the band edges over many further k-points, with the density of states on a finer mesh): 21 min each on 16 vCPUs (Intel Xeon).", "Together these used 17 vCPU-hours."]}}